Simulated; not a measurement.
{"formula": "BaSrPd", "space_group": "Imma", "property": "orbital make-up of the electronic states", "method": {"name": "r²SCAN, with Löwdin's projections of the states", "program": "our DFT code", "known_error": "In our tests on 61 crystals, our DFT code and VASP agreed within 0.05 eV on a centre and 1 point on a share nine times in ten, but another choice of orbitals often changes a share by 10 to 60% of itself, and typically moves a centre by 0.1 eV, or by 0.3 for an early metal's d and 0.7 for a metal's p."}, "notes": ["Our DFT code projects the states on free atoms' orbitals, made orthogonal by Löwdin's method, and our own script averages over energy, so counts and shares are approximate.", "A shell's centre is the mean energy of the middle 80% of its filled states, over all its element's atoms, and its marks are the means around their 10% and 90% points. Its count includes its share of the bonds, so a formally empty shell has one too.", "Energies are from the Fermi level, and states are counted down to −12 eV, or −17 for Ba 5p. A shell may have gaps between its marks, so its centre is a mean and needn't be a level. Weight in a distant band can pull a mark far out, and the centre too.", "Densities of states are of both spins, and are converged to about 5%, except beside narrow peaks and in dips. Those at the Fermi level are averaged over about 0.1 eV, so beside a steep edge they take in its tail.", "The rest of the states lies in shells that aren't named, such as most elements' outer s, or in no orbital, as between the atoms. Most metals' empty p shells aren't projected on, so their neighbours' counts and shares take in part of that weight.", "The empty d shells of Ba and Sr are projected on for the shares, and not for the counts.", "The d shells of Ba and Sr are wide enough to take in part of the neighbours' states, so their weight at the Fermi level can be too high.", "These states are calculated without spin–orbit coupling, which would split Ba 5p."], "structure": {"cell": {"a": 6.156, "b": 6.318, "c": 13.186}, "sites": [["Ba", "4e", 0, 0.25, 0.1099], ["Sr", "4e", 0, 0.25, 0.6404], ["Pd", "4e", 0, 0.25, 0.8721]], "relaxed_in": "r²SCAN", "starting_structure": "a calculated one from the Alexandria database"}, "values": {"filled_shells": {"Ba 5p": {"electrons_per_atom": 6.0, "centre_eV": -14.22, "lower_mark_eV": -14.3, "upper_mark_eV": -14.1}, "Pd 4d": {"electrons_per_atom": 9.7, "centre_eV": -2.85, "lower_mark_eV": -3.1, "upper_mark_eV": -2.6}}, "states_at_the_fermi_level_per_eV_per_atom": 0.57, "mean_states_per_eV_per_atom_in_ranges_from_the_fermi_level": {"−1.5 to 0 eV": 0.49, "−0.3 to 0 eV": 0.44, "0 to 0.3 eV": 0.57, "0 to 1.5 eV": 1.08}, "shares_at_the_fermi_level_percent": {"Ba 5d": 36, "Sr 4d": 28, "Pd 4d": 2, "the rest": 34}, "states_at_the_fermi_level_per_eV_per_atom_of_its_element": {"Ba 5d": 0.61, "Sr 4d": 0.48, "Pd 4d": 0.034}}, "ground_state": {"method": "r²SCAN", "program": "our DFT code", "energy_above_hull_meV_per_atom": 30, "magnetic_order": "none"}, "notes_on_the_results": {"notes": ["Within 1.5 eV of the Fermi level the density of states, per eV and atom and averaged over about 0.1 eV, is highest (2.08) at +1.35 eV. Within 1.5 eV of the Fermi level it is lowest (0.15) at −1.25 eV."]}, "run_times": {"this_property": ["Our DFT code, r²SCAN single point with density of states, 2 runs (6 atoms, 7×7×7 k-mesh, 12×12×12 k-mesh for the density of states): 36 to 37 s each on 16 vCPUs (Intel Xeon).", "Of these, the runs added for the analysis of the shells (methods run: r²SCAN) used 9.6 vCPU-minutes.", "Of these, the runs added for the analysis of the Fermi level (methods run: r²SCAN) used 9.9 vCPU-minutes.", "A calculation may also rest on runs that weren't added for it."]}}